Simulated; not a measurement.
{"formula": "GaNb(PO4)2(SO4)", "space_group": "Cc", "property": "band gap", "method": {"name": "HSE06, without phonons or spin–orbit coupling, but for the values that name the coupling", "program": "dft"}, "notes": ["Coordinates of k are in the reciprocal axes of the conventional cell."], "structure": {"cell": {"a": 14.793, "b": 8.553, "c": 8.835, "beta": 124.46}, "sites": [["Ga", "4a", -0.0067, 0.2482, -0.0013], ["Nb", "4a", 0.2157, 0.2589, 0.644], ["P", "4a", 0.0944, 0.4709, 0.8119], ["P", "4a", 0.4637, 0.4081, 0.8041], ["S", "4a", 0.2527, 0.1081, 0.3243], ["O", "4a", 0.0393, 0.3662, 0.8701], ["O", "4a", 0.0178, 0.4278, 0.1504], ["O", "4a", 0.0705, 0.1703, 0.4668], ["O", "4a", 0.1493, 0.1725, 0.1762], ["O", "4a", 0.1833, 0.427, 0.4768], ["O", "4a", 0.1658, 0.3689, 0.7686], ["O", "4a", 0.2692, 0.1291, 0.5046], ["O", "4a", 0.2532, 0.0656, 0.8017], ["O", "4a", 0.3413, 0.1763, 0.32], ["O", "4a", 0.3668, 0.3268, 0.7998], ["O", "4a", 0.4642, 0.4202, 0.3368], ["O", "4a", 0.4488, 0.3765, 0.6237]], "relaxed_in": "r²SCAN", "starting_structure": "a calculated one from the Materials Project"}, "values": {"band_gap_eV": 4.38, "gap_type": "direct", "valence_top_at": "zone-boundary point k = (1, 0, 0)", "conduction_bottom_at": "zone-boundary point k = (1, 0, 0)", "least_direct_gap_eV": 4.38, "band_gap_with_spin_orbit_eV": 4.37}, "ground_state": {"method": "r²SCAN", "program": "dft", "energy_above_hull_meV_per_atom": 23, "band_gap_eV": 3.29, "magnetic_order": "none"}, "notes_on_the_results": {"notes": ["The valence bands are as high at Γ, to within 0.01 eV.", "The gap with spin–orbit coupling is HSE06's, less the 0.01 eV that the coupling takes from the gap in r²SCAN on this structure."], "on_the_method": {"known_error": "In our tests on 35 oxides of early transition metals to which it gave over 4 eV, HSE06's gap was always wider than the measured one, mostly an edge of absorption, by 1.0 eV on average."}}, "run_times": {"this_property": ["HSE06 single point with band energies (34 atoms, 16 k-points, bands at 4 k-points): 75 s on 16 vCPUs (AMD EPYC).", "r²SCAN+SOC single point with band energies (34 atoms, 24 k-points, with a search for the band edges over many further k-points): 2.1 min on 16 vCPUs (AMD EPYC).", "Together these used 53 vCPU-minutes.", "Of these, the runs added for a study of the band edges with spin–orbit coupling (methods run: r²SCAN+SOC) used 33 vCPU-minutes.", "A calculation may also rest on runs that weren't added for it."]}}